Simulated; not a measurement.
{"film": "amorphous LaAlO₃", "guest": "Mg", "charge": "+2", "method": "Plane-wave PAW DFT in our DFT code, at Γ, in fixed periodic cells with one added atom of the guest. Many starts were proposed by a learned potential, and r²SCAN found every structure here, with a cutoff of 330 eV, coarse grids and a held total spin. Energies are single points at those structures, with a free spin and the program's search for lower electronic states, in r²SCAN, r²SCAN+rVV10 and PBEsol at 570 eV, and in HSE06 and DD-PBE0 at 510 eV. (The cutoffs are smooth, and the program's warnings quote their upper ends, 10% higher.) Another method may prefer another site, spin or path than r²SCAN's. DD-PBE0 is PBE0 with 1/ε∞ of exact exchange, here 0.29. A full shell with a wide gap was tested for a magnetic state only in r²SCAN. There is no spin–orbit coupling, and no thermal or zero-point term. A cell's highest filled and lowest empty Kohn–Sham levels are given where they lie at the guest, shifted for its images, which can put them outside the gap.", "cells": "The film is modelled by 6 periodic cells, with no surface, which were chosen from 8 for a low energy and a wide gap. First the learned potential PET-MAD-S 1.6 quenched them from the melt at a median rate of about 60 K/ps, with springs to keep hot anions from pairing. r²SCAN, in an earlier build of our DFT code, then aged each by keeping whichever of over 100 local disturbances lowered it, and r²SCAN+rVV10 relaxed it to zero stress. This record uses 2 of them.", "check_against_measurements": "This film and charge haven't been checked. In the method's main check, which it missed, singly charged ions' barriers in SiO₂ and As₂Se₃ were about a quarter too low. Six looser comparisons were from 56% too low to 31% too high, and four disputed or doubtful measurements were missed by factors of 2 to 9.", "known_errors": "Cells' barriers scatter by a median 21% of their mean. A missed chain leaves a barrier too high, and a missed site too low. Searched twice as hard from another seed, 11 barriers under 2.8 eV moved by a mean of 7% (37% at worst). Higher ones are usually too high: 11 moved by a mean of 12% (39% at worst), mostly downwards. The RPA, at r²SCAN's structures, differed from 113 full shells' barriers by a mean of 4%, and VASP's r²SCAN from 14 barriers by 1%. In cells four times as large, 9 barriers at charge +1 moved by a mean of 1.4%, and 3 other saddles weren't found again. Real films have rarer and deeper traps, and other defects, than a few small cells do.", "film_alone": {"atoms_in_a_cell": {"Al": 21, "La": 21, "O": 63}, "density_g_per_cm3": 4.99, "r²SCAN_permittivity_at_Γ_as_a_median_of_three_cells": {"static": 16.14, "optical": 3.48}, "gap_at_Γ_eV": {"r²SCAN": 4.15, "r²SCAN+rVV10": 4.06, "PBEsol": 3.61, "HSE06": 5.2, "DD-PBE0": 6.3}}, "definitions": "A cell's barrier is the highest top on the lowest chain of hops found that takes the guest from its lowest site to a site at least 10 Å away, and counts from the lowest site. The search, in r²SCAN, pulled the guest from the low sites in many directions, ran elastic bands between some of them, converged the saddles that mattered, and relaxed to both sides of each. The other methods were run only at the first site and r²SCAN's one or two highest tops, so they can miss their own highest. It's that atom's own barrier, with no field and no other defect. The charge is the whole cell's, and the barrier has no correction for its images. The film's strain energy is that of its atoms as they stand, with the guest taken away, over the untouched film. Its lasting change compares the last site with the first, each emptied and relaxed. Two of the film's atoms count as bonded up to 0.33 Å over their covalent radii's sum, unless both are Si, Ge, B or P and they share two or more N, O or C neighbours. A bond is listed as broken or made only if their distance also changes by over 0.5 Å, and a metal's contacts with metals, Si or Ge aren't listed.", "this_charge's_mean_energy_over_the_stablest_at_mid-gap_eV": {"r²SCAN": 0.0, "HSE06": 0.0}, "mean_barrier_eV": {"r²SCAN": 3.01, "r²SCAN+rVV10": 3.02, "PBEsol": 2.64, "HSE06": 2.86, "DD-PBE0": 2.9}, "methods_spread_percent_of_r²SCAN's": 13, "methods_agree_on_the_cells'_order": true, "rates": {"about": "log₁₀ of the rate a second of such a move, from each method's mean barrier, with an assumed prefactor of 10¹³ a second, no field, and the film and the charge unchanged. An error of 0.2 eV is 1.5 powers of ten at 400 °C.", "100 °C": {"r²SCAN": -27.7, "r²SCAN+rVV10": -27.8, "PBEsol": -22.7, "HSE06": -25.6, "DD-PBE0": -26.2, "r²SCAN's_slowest_and_fastest_cells": [-29.9, -25.3]}, "400 °C": {"r²SCAN": -9.5, "r²SCAN+rVV10": -9.6, "PBEsol": -6.8, "HSE06": -8.4, "DD-PBE0": -8.7, "r²SCAN's_slowest_and_fastest_cells": [-10.8, -8.2]}}, "by_cell": {"cell 1": {"search": "10 paths that a learned potential proposed, 365 pulls and 15 bands met 156 sites and 52 converged saddles, in 15,741 force calls, of which the last 4,802 gained little or nothing. It had gone on from a lower site that was found after it first ended.", "barrier_eV": {"r²SCAN": 2.84, "r²SCAN+rVV10": 2.87, "PBEsol": 2.35, "HSE06": 2.62, "DD-PBE0": 2.65}, "r²SCAN": {"lowest_site": {"film's_bonds_changed": {"broken": {"Al–O": 1, "La–O": 7}, "made": {"La–O": 11}}, "neighbours_Å": "O 1.97, O 2.00, O 2.01, O 2.08, O 2.63", "guest's_Bader_charge_e": 1.75, "cell's_moment_μB": 0, "film's_strain_energy_eV": 3.69, "atoms_within_3.6_Å_of_the_guest_xyz": "O 0.73 -0.76 1.67; O -1.98 0.12 -0.28; O 0.25 -1.48 -1.34; O 0.01 1.91 0.81; O -0.11 1.26 -2.31; La -1.38 2.79 -0.80; Al -0.59 -3.00 -1.02; La -1.70 -0.47 -2.72; Al 2.39 -1.24 1.86; La -1.22 -1.77 2.57; O -1.49 -3.09 0.53; Al -3.39 0.29 0.71"}, "highest_top": {"distance_from_the_lowest_site_Å": 6.8, "film's_bonds_changed_since_then": {"broken": {"Al–O": 1, "La–O": 11}, "made": {"Al–O": 2, "La–O": 7}}, "neighbours_Å": "O 1.82, O 1.95, O 2.14, O 2.27, O 2.28", "guest's_Bader_charge_e": 1.74, "cell's_moment_μB": 0, "film's_strain_energy_eV": 4.42, "atoms_within_3.6_Å_of_the_guest_xyz": "O 0.29 1.79 0.11; O -1.08 -1.62 -0.06; O 1.76 -1.21 0.14; O -0.02 0.23 2.25; O -1.13 0.19 -1.97; Al 0.49 -2.46 -0.08; Al -2.32 -0.68 -1.01; Al 1.12 1.70 1.70; O 2.22 0.46 -1.83; Al 2.97 0.06 -0.31; O -3.18 0.23 0.15; La 0.82 2.24 -2.19; O 2.81 1.41 0.86; La -1.59 -1.84 2.46; O 0.67 -3.19 1.46"}, "hops": [{"top_eV": 1.89, "neighbours_at_the_top_Å": "O 1.93, O 1.96, O 1.98, O 2.05", "next_site_eV": 0.95, "neighbours_there_Å": "O 2.02, O 2.08, O 2.10, O 2.15, O 2.17, O 2.65", "guest_moves_Å": 3.0, "film's_largest_move_Å": 2.9, "lesser_sites_passed": 3}, {"top_eV": 1.52, "neighbours_at_the_top_Å": "O 1.96, O 2.06, O 2.06, O 2.15, O 2.33", "next_site_eV": 1.09, "neighbours_there_Å": "O 1.93, O 1.95, O 2.00, O 2.07, O 2.26", "guest_moves_Å": 2.8, "film's_largest_move_Å": 1.1, "lesser_sites_passed": 5}, {"top_eV": 1.4, "neighbours_at_the_top_Å": "O 1.94, O 1.99, O 1.99, O 2.10, O 2.12", "next_site_eV": 0.94, "neighbours_there_Å": "O 1.97, O 1.98, O 2.03, O 2.09, O 2.31, O 2.41", "guest_moves_Å": 0.4, "film's_largest_move_Å": 1.0}, {"top_eV": 2.84, "neighbours_at_the_top_Å": "O 1.82, O 1.95, O 2.14, O 2.27, O 2.28", "next_site_eV": 1.98, "neighbours_there_Å": "O 1.89, O 1.96, O 1.97, O 2.08, O 2.16, Al 2.48", "guest_moves_Å": 3.4, "film's_largest_move_Å": 0.9, "lesser_sites_passed": 1}, {"top_eV": 2.3, "neighbours_at_the_top_Å": "O 1.93, O 1.94, O 1.98, O 2.18, O 2.37, Al 2.42, O 2.56", "next_site_eV": 0.21, "neighbours_there_Å": "O 1.97, O 2.08, O 2.09, O 2.11, O 2.16", "guest_moves_Å": 2.1, "film's_largest_move_Å": 1.0, "lesser_sites_passed": 1}, {"top_eV": 1.94, "neighbours_at_the_top_Å": "O 2.06, O 2.16, O 2.27, O 2.29, O 2.29, O 2.50", "next_site_eV": 1.93, "neighbours_there_Å": "O 2.07, O 2.19, O 2.19, O 2.30, O 2.34, O 2.37, Al 2.54", "guest_moves_Å": 1.5, "film's_largest_move_Å": 1.5, "lesser_sites_passed": 4}], "film's_bonds_changed_at_the_end": {"broken": {"Al–O": 1, "La–O": 12}, "made": {"Al–O": 2, "La–O": 9}}, "lasting_change_in_the_film_eV": 0.49}}, "cell 2": {"search": "11 paths that a learned potential proposed, 403 pulls and 15 bands met 179 sites and 43 converged saddles, in 18,940 force calls, of which the last 4,606 gained little or nothing. It had gone on from a lower site that was found after it first ended.", "barrier_eV": {"r²SCAN": 3.18, "r²SCAN+rVV10": 3.17, "PBEsol": 2.92, "HSE06": 3.11, "DD-PBE0": 3.14}, "r²SCAN": {"lowest_site": {"film's_bonds_changed": {"broken": {"Al–O": 4, "La–O": 10}, "made": {"Al–O": 4, "La–O": 13}}, "neighbours_Å": "O 1.90, O 1.94, O 1.99, O 2.00", "guest's_Bader_charge_e": 1.74, "cell's_moment_μB": 0, "film's_strain_energy_eV": 3.6, "atoms_within_3.6_Å_of_the_guest_xyz": "O 0.31 -0.75 1.71; O 1.49 -0.47 -1.15; O -1.94 -0.15 -0.44; O 0.93 1.76 0.18; Al 2.71 -1.49 -0.44; Al 0.97 -2.34 1.99; O -1.20 2.56 1.56; Al 0.10 3.23 0.56; La -0.61 0.64 3.27; La 1.75 2.00 -2.16; O 2.18 -2.67 0.73; Al -3.30 -1.25 -0.10; La -2.02 -0.13 -2.97"}, "highest_top": {"distance_from_the_lowest_site_Å": 4.6, "film's_bonds_changed_since_then": {"broken": {"Al–O": 4, "La–O": 12}, "made": {"Al–O": 3, "La–O": 10}}, "neighbours_Å": "O 1.88, O 1.93, O 2.02, O 2.12, La 3.06", "guest's_Bader_charge_e": 1.73, "cell's_moment_μB": 0, "film's_strain_energy_eV": 4.18, "atoms_within_3.6_Å_of_the_guest_xyz": "O -0.99 0.78 -1.40; O 0.40 1.59 1.01; O 1.75 -0.86 0.51; O -0.57 -1.90 0.72; Al 0.99 -2.33 -0.04; O 0.50 -2.23 -1.73; Al -2.55 0.06 -1.61; La -0.11 -0.27 3.05; O -2.34 0.60 2.17; La 3.12 0.99 0.00; La -1.94 2.69 0.34; Al -2.06 -2.67 0.14; O -2.85 -1.57 -0.97; Al 0.91 -1.28 -3.11"}, "hops": [{"top_eV": 2.8, "neighbours_at_the_top_Å": "O 1.86, O 2.01, O 2.06, O 2.20, Al 2.44, O 2.60", "next_site_eV": 2.28, "neighbours_there_Å": "O 2.02, O 2.06, O 2.06, O 2.08, O 2.11", "guest_moves_Å": 2.9, "film's_largest_move_Å": 2.2, "lesser_sites_passed": 8}, {"top_eV": 3.18, "neighbours_at_the_top_Å": "O 1.88, O 1.93, O 2.02, O 2.12, La 3.06", "next_site_eV": 1.98, "neighbours_there_Å": "O 1.88, O 1.95, O 2.01, O 2.12", "guest_moves_Å": 1.8, "film's_largest_move_Å": 1.7, "lesser_sites_passed": 2}, {"top_eV": 2.4, "neighbours_at_the_top_Å": "O 1.92, O 1.99, O 2.00, O 2.35, O 2.63", "next_site_eV": 0.64, "neighbours_there_Å": "O 1.90, O 1.96, O 2.03, O 2.06", "guest_moves_Å": 3.8, "film's_largest_move_Å": 1.5, "lesser_sites_passed": 4}, {"top_eV": 2.23, "neighbours_at_the_top_Å": "O 1.92, O 1.96, O 1.97, O 1.97", "next_site_eV": 1.55, "neighbours_there_Å": "O 1.93, O 1.97, O 2.11, O 2.18, O 2.28", "guest_moves_Å": 1.8, "film's_largest_move_Å": 1.4, "lesser_sites_passed": 6}, {"top_eV": 3.11, "neighbours_at_the_top_Å": "O 1.93, O 2.01, O 2.02, O 2.19", "next_site_eV": 0.7, "neighbours_there_Å": "O 1.93, O 1.93, O 1.94, O 1.97", "guest_moves_Å": 3.4, "film's_largest_move_Å": 1.0, "lesser_sites_passed": 2}, {"top_eV": 2.57, "neighbours_at_the_top_Å": "O 1.90, O 1.93, O 1.95, O 2.32, O 2.61", "next_site_eV": 2.51, "neighbours_there_Å": "O 1.92, O 1.95, O 1.97, O 2.15, O 2.48", "guest_moves_Å": 1.7, "film's_largest_move_Å": 1.2, "lesser_sites_passed": 1}], "film's_bonds_changed_at_the_end": {"broken": {"Al–O": 5, "La–O": 9}, "made": {"Al–O": 5, "La–O": 11}}, "lasting_change_in_the_film_eV": -0.19}}}, "doubts": ["Some of these results are doubtful; see the notes after them."], "notes_on_the_results": {"doubts": ["In the single step over the highest top in cell 2, one of the film's atoms moves 1.5 Å, and the guest only 0.1 Å. That may be what frees the guest, or a lower chain may avoid it."]}, "run_times": ["further relaxations at one charge, in r²SCAN at the searches' cutoff, in our DFT code, 2 runs (106 atoms): 3,664 to 3,841 s each on 8 vCPUs (Intel Xeon).", "a stretch of the search for hops, in r²SCAN at the searches' cutoff, in our DFT code, 7 runs (106 atoms): 8 to 7,673 s each on 16 vCPUs (AMD EPYC 9755, Intel Xeon, Intel Xeon Platinum 8259CL).", "searches for saddles and their ends with a learned potential, and not DFT, 8 runs (106 atoms): 183 to 556 s each on one shared H100.", "saddles from proposed paths, in r²SCAN at the searches' cutoff, in our DFT code, 2 runs (106 atoms): 5,568 to 8,195 s each on 8 vCPUs (Intel Xeon).", "relaxations of the film with the guest taken out, in r²SCAN at the searches' cutoff, in our DFT code, 4 runs (105 atoms): 481 to 901 s each on 4 vCPUs (AMD EPYC 9755).", "single points in r²SCAN, with the search for lower states, in our DFT code, 10 runs (105 to 106 atoms): 69 to 643 s each on 8 vCPUs (AMD EPYC 9755).", "a stretch of the search for hops, in r²SCAN at the searches' cutoff, in our DFT code, 4 runs (106 atoms): 331 to 547 s each on one H100.", "saddles from proposed paths, in r²SCAN at the searches' cutoff, in our DFT code, 2 runs (106 atoms): 75 to 109 s each on one H100.", "bands that could complete a lower chain, in r²SCAN at the searches' cutoff, in our DFT code (106 atoms): 35 s on one H100.", "single points in r²SCAN, then r²SCAN+rVV10, then PBEsol, with the search for lower states, in our DFT code, 5 runs (106 atoms): 95 to 230 s each on 8 vCPUs (AMD EPYC 9755, Intel Xeon).", "single points in HSE06, then DD-PBE0, with the search for lower states, in our DFT code, 5 runs (106 atoms): 15 to 32 s each on one H100."]}